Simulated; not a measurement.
{"formula": "Mg2NiCu4Zn", "space_group": "P4/mmm", "property": "electric field gradients and quadrupole couplings", "method": {"name": "r²SCAN", "program": "our DFT code", "known_error": "In our tests on 74 crystals, 83 quadrupole couplings of various elements lay typically 10% from the measured ones, and within 25% four times in five, though small ones can be far off."}, "notes": ["The gradients are for atoms at rest. Vzz is the tensor's principal value of largest size. A coupling is the size of eQVzz/h, for the isotope's tabulated quadrupole moment Q (Stone, IAEA, INDC(NDS)-0833, 2021). A site's number counts its element's sites in the structure's order.", "The gradient at Ni is less sure than the known error says. In our repeats of gradients over 0.3 × 10²¹ V/m² that passed our other checks, our DFT code's and VASP's sizes differed by over a quarter at 17 of 48 sites of Ni and 12 of 44 of Ir, against 4% of all others."], "caution": "Some of these results are doubtful; see the notes after them.", "structure": {"cell": {"a": 3.815, "c": 7.152}, "sites": [["Mg", "1a", 0, 0, 0], ["Mg", "1d", 0.5, 0.5, 0.5], ["Ni", "1b", 0, 0, 0.5], ["Cu", "4i", 0, 0.5, 0.2549], ["Zn", "1c", 0.5, 0.5, 0]], "relaxed_in": "r²SCAN", "starting_structure": "a calculated one from the Open Quantum Materials Database"}, "values": {"sites": {"Mg1": {"Vzz_1e21_V_per_m2": -0.15, "asymmetry": 0.0, "isotope": "25Mg", "quadrupole_coupling_size_MHz": 0.733, "highest_NQR_line_MHz": 0.22}, "Mg2": {"Vzz_1e21_V_per_m2": 0.57, "asymmetry": 0.0, "isotope": "25Mg", "quadrupole_coupling_size_MHz": 2.72, "highest_NQR_line_MHz": 0.817}, "Ni": {"Vzz_1e21_V_per_m2": -2.05, "asymmetry": 0.0, "isotope": "61Ni", "quadrupole_coupling_size_MHz": 8.03, "highest_NQR_line_MHz": 4.02}, "Cu": {"Vzz_1e21_V_per_m2": -2.17, "asymmetry": 0.09, "Vzz_axis": "at right angles to c", "isotope": "63Cu", "quadrupole_coupling_size_MHz": 11.5, "highest_NQR_line_MHz": 5.78}, "Zn": {"Vzz_1e21_V_per_m2": -1.06, "asymmetry": 0.0, "isotope": "67Zn", "quadrupole_coupling_size_MHz": 3.13, "highest_NQR_line_MHz": 0.94}}}, "ground_state": {"method": "r²SCAN", "program": "our DFT code", "energy_above_hull_meV_per_atom": 115, "magnetic_order": "none"}, "notes_on_the_results": {"notes": ["Among the atoms of Cu, Vzz lies along 2 different directions.", "By Löwdin's projections, Cu's d orbitals hold 9.83 electrons, and dxy + dx²−y² − (dxz + dyz)/2 − dz² is 0.00, with z along the axis of Vzz. These counts move charge from anions to cations, so they compare only between sites with like neighbours, and to about 0.03 electron. A positive imbalance makes Vzz more positive, but uneven p orbitals, which aren't counted, often outweigh it.", "At Mg1, Mg2, Ni and Zn, a coarser mesh of k-points may change the gradient by up to a quarter, or by 0.04 × 10²¹ V/m² where it is small.", "The remaining notes are on the crystal's structure and ground state.", "The crystal's relaxation moved far from the starting structure."]}, "run_times": {"this_property": ["Our DFT code, r²SCAN single point with electric field gradients (8 atoms, 3,600 k-points): 18 s on 16 vCPUs (Intel Xeon).", "Our DFT code, r²SCAN single point with electric field gradients (8 atoms, 1,728 k-points): 22 s on 4 vCPUs (AMD EPYC).", "Our DFT code, r²SCAN single point (8 atoms, 810 k-points): 33 s on 4 vCPUs (Intel Xeon).", "Together these used 8.5 vCPU-minutes."]}}